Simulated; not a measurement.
{"formula": "NaVF3", "space_group": "Pnma", "property": "altermagnetism and spin splitting", "method": {"name": "r²SCAN+U (U = 1 eV on V)", "program": "dft", "known_error": "Its classing of a given order agreed with a second analysis for all 137 antiferromagnets in our tests, and r²SCAN overstated the largest splitting by 40% in the one metal that we set against photoemission (Yang et al., arXiv:2405.12575)."}, "notes": ["These values belong to the calculated collinear order, which may well not be the real one, and another order would have others.", "The remaining notes are on the crystal's structure and ground state.", "In our tests on five chlorides and bromides, the gap in r²SCAN with a U was up to 1.5 eV too narrow. We have tested no fluoride, whose gap may be several eV too narrow.", "r²SCAN+U can choose the wrong magnetic order, or give one to a crystal that really has none."], "caution": "Some of these results are doubtful; see the notes after them.", "values": {"is_altermagnet": true, "largest_spin_moment_within_a_sphere_μB": 2.27, "wave_type": "d", "mean_splitting_in_the_top_1_eV_of_filled_states_eV": 0.002, "mean_splitting_in_the_bottom_1_eV_of_empty_states_eV": 0.008, "largest_splitting_in_those_filled_states_eV": 0.012, "is_clearly_below_other_sorts_of_order": false, "best_other_order_less_best_altermagnet_meV_per_magnetic_atom": 0.2}, "structure": {"cell": {"a": 5.692, "b": 7.844, "c": 5.451}, "sites": [["Na", "4c", 0.0613, 0.25, 0.4822], ["V", "4a", 0, 0, 0], ["F", "4c", 0.4481, 0.25, 0.6193], ["F", "8d", 0.196, 0.5625, 0.6912]], "relaxed_in": "r²SCAN+U (U = 1 eV on V)", "starting_structure": "a calculated one from the Alexandria database"}, "ground_state": {"method": "r²SCAN+U", "program": "dft", "energy_above_hull_meV_per_atom": 0, "magnetic_order": "antiferromagnetic"}, "notes_on_the_results": {"notes": ["In the calculated order, spins are opposed in all of the V–V pairs at 3.92 Å and in all at 3.94 Å. The real crystal's pattern can be another.", "It is an altermagnet, of d-wave type. No translation or inversion takes one spin's atoms to the other's, but a twofold screw rotation does. So the two spins' bands are split, with a sign that changes across two surfaces through Γ. Of the orders that were searched, the best that isn't an altermagnet lies within 0.5 meV per V of it, which is too close to rank. That compares the best order of each sort on the structure and k-points of the search's rougher runs, and so leaves out what each gains by relaxing. An order that alternates from cell to cell is no altermagnet. For each of the 7 distinct ways to double the cell, the one that is most like this order was also run, with no atom moved from this order's own relaxed structure. The lowest of those, which alternates across the (010) planes, lies within 0.5 meV per V of it, which is too close to rank. The energy that is given for the best other order counts the lowest of the doubled cells too.", "The splittings leave out spin–orbit coupling, and are between each band and the same band of the other spin at its k-point. A mean splitting is over a mesh of 1,009 k-points that is skewed to keep off the planes where symmetry allows no splitting. The largest splitting found in the top 1 eV of the filled states is 0.012 eV, between −0.06 and −0.05 eV from the valence top, at a point near k = (0, 0.33, 0.17). Bands are paired in order of energy, which understates a splitting where they cross. Here k is in the reciprocal axes of the conventional cell.", "The remaining notes are on the crystal's structure and ground state.", "In rougher runs, whose k-points may differ, another magnetic order lies only 2.2 meV per V above the one that is given, and has a gap in r²SCAN+U that is about 0.3 eV narrower."]}, "run_times": {"this_property": ["r²SCAN+U single point with band energies, 2 runs (20 atoms, 150 k-points, bands at 252 k-points, spin-polarised): 43 to 47 s each on 16 vCPUs (Intel Xeon).", "r²SCAN+U single point, 8 runs (spin-polarised): from 21 s to 67 s (both of those: 40 atoms, 64 k-points) on 16 vCPUs, summing to 4.7 min.", "Together these used 98 vCPU-minutes."]}}